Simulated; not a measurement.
{"formula": "RbPBr3", "space_group": "P-1", "property": "effective masses", "method": {"name": "r²SCAN+rVV10 without spin–orbit coupling or phonons, as the bare bands' conductivity masses, averaged over each edge's carriers at 300 K", "program": "The DFT code and BoltzTraP2 26.3.1", "known_error": "We have no test on bands as narrow as its holes', whose masses depend strongly on the functional, and whose real carriers often hop as small polarons, while in our tests the electrons' masses of 12 semiconductors were 8% off HSE06's."}, "notes": ["A carrier's mass is the harmonic mean over directions.", "The distance to the next band is the least at one k-point, among the states within 0.1 eV of the edge.", "Coordinates of k are in the reciprocal axes of the conventional cell.", "The remaining notes are on the crystal's structure and ground state.", "The gap of a halide in r²SCAN+rVV10 is typically 25 to 35% too narrow, by our tests."], "caution": "The crystal's structure or ground state is in some doubt; see the notes after the results.", "values": {"electron_mass_mₑ": 1.2, "electron_masses_by_direction_mₑ": {"at 9° from b": 0.67, "at 17° from [101]": 1.2, "at 19° from a": 4.3}, "electron_density_of_states_mass_mₑ": 1.4, "effective_density_of_conduction_states_at_300_K_per_cm3": 4.2e+19, "conduction_bottom_at": "zone-boundary point k = (0.5, 0, 0)", "distance_to_the_next_conduction_band_eV": 0.34, "hole_mass_mₑ": 3.4, "hole_masses_by_direction_mₑ": {"at 17° from c": 1.6, "at 8° from a": 3.9, "at 2° from the normal to the ac plane": 36}, "hole_density_of_states_mass_mₑ": 4.3, "effective_density_of_valence_states_at_300_K_per_cm3": 2.2e+20, "valence_top_at": "zone-boundary point k = (0.5, 0, −0.5)", "distance_to_the_next_valence_band_eV": 0.26}, "structure": {"cell": {"a": 6.369, "b": 6.811, "c": 8.207, "alpha": 107.08, "beta": 98.4, "gamma": 92.26}, "sites": [["Rb", "2i", 0.2184, 0.2451, 0.4608], ["P", "2i", 0.4455, 0.9316, 0.8571], ["Br", "2i", 0.1673, 0.1257, 0.8529], ["Br", "2i", 0.2575, 0.7186, 0.4003], ["Br", "2i", 0.2875, 0.6445, 0.881]], "relaxed_in": "r²SCAN+rVV10", "starting_structure": "a calculated one from the Alexandria database"}, "ground_state": {"method": "r²SCAN+rVV10", "program": "dft", "energy_above_hull_meV_per_atom": 60, "magnetic_order": "none"}, "notes_on_the_results": {"notes": ["The remaining notes are on the crystal's structure and ground state.", "The crystal's relaxation moved far from the starting structure."]}, "run_times": {"this_property": ["r²SCAN+rVV10 single point with band energies, 5 runs (10 atoms, 32 k-points): from 7 s (bands at 86 k-points) to 20 s (bands at 320 k-points) on 16 vCPUs (Intel Xeon), summing to 77 s.", "BoltzTraP2, band interpolation and Boltzmann transport (10 atoms, 8 bands, 601 irreducible k-points): 7 s on 4 vCPUs (AMD EPYC).", "Together these used 21 vCPU-minutes."]}}